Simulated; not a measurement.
{"formula": "RhNbO4", "space_group": "P2/c", "property": "refractive index and optical absorption", "method": {"name": "r²SCAN by independent particles, moved to HSE06's gap, without excitons, local fields, phonons or spin–orbit coupling", "program": "our DFT code"}, "notes": ["The onsets share the error of HSE06's gap. In our tests on 13 compounds of Ru, Rh or Os without moments, to which it gave under 2.3 eV, HSE06's gap was always wider than the measured one, by 0.35 eV on average.", "Coordinates of k are in the reciprocal axes of the conventional cell."], "caution": "Some of these results are doubtful; see the notes after them.", "structure": {"cell": {"a": 4.539, "b": 5.695, "c": 5.111, "beta": 90.96}, "sites": [["Rh", "2e", 0, 0.1445, 0.25], ["Nb", "2f", 0.5, 0.6684, 0.25], ["O", "4g", 0.2337, 0.1171, 0.9175], ["O", "4g", 0.2729, 0.3894, 0.4232]], "relaxed_in": "r²SCAN", "starting_structure": "a calculated one from the Alexandria database"}, "values": {"refractive_index_at_long_wavelengths": 2.68, "electronic_permittivity": 7.17, "refractive_index_at_589_nm": 2.93, "refractive_index_at_589_nm_by_polarisation": {"along b": 2.87, "at 40° from a": 2.92, "at 41° from c": 3.01}, "birefringence_at_long_wavelengths": 0.091, "birefringence_at_589_nm": 0.142, "abbe_number": null, "onset_of_direct_absorption_at_1_per_μm_eV": 2.49, "onset_above_band_gap_eV": 0.52, "onset_of_direct_absorption_at_10_per_μm_eV": 2.72, "direct_absorption_at_589_nm_per_μm": 0, "efficiency_of_an_ideal_solar_cell_0.5_μm_thick_by_direct_absorption_percent": 10.2}, "ground_state": {"method": "r²SCAN", "program": "our DFT code", "energy_above_hull_meV_per_atom": 32, "magnetic_order": "none"}, "repeats": [{"of": "an absorption spectrum", "report": ["Where the record gives no value, any figure that this repeat has for it isn't a value either.", "Optical spectrum by independent particles, in VASP with r²SCAN, on the structure that r²SCAN relaxed in our DFT code, without excitons, local fields, phonons or spin–orbit coupling. It takes from our DFT code what the highest bands add to ε₁. VASP's own direct gap at our DFT code's k-point is 0.90 eV, against 0.91 in our DFT code. VASP's spectrum is moved to the first run's gaps in HSE06, which weren't repeated here.", "It gives: Kane energy of the transition across the least direct gap, 0.00 eV; photon energy at which absorption reaches 1 per μm, 2.52 eV; height of the onset of absorption above the band gap, 0.56 eV; absorption coefficient at 589 nm, 0.00 per μm; spread of the onset of absorption between polarisations, 0.08 eV; refractive index at 589 nm, 2.92; birefringence at 589 nm, 0.139; electronic permittivity by independent particles, 7.17; long-wave birefringence by independent particles, 0.092; limiting solar efficiency of a film 500 nm thick, 10.0%."]}], "notes_on_the_results": {"notes": ["The shift to HSE06's gap, of 1.26 eV, is probably set by d or f levels. It would then be false for the other transitions, and this spectrum far from the real one.", "Every transition is moved up by 1.26 eV, which makes the least direct gap 2.16 eV, as in HSE06. The band gap in HSE06 is 1.97 eV, and without phonons nothing is absorbed between the two.", "The transition across r²SCAN's least direct gap, at the zone-boundary point k = (0.5, 0.5, 0), is forbidden or nearly so: its Kane energy 2|p|²/m is under 0.01 eV. The first transition at that point whose mean Kane energy is 1 eV or more lies 2.99 eV higher.", "Direct absorption that is under 1 per μm, but can still matter in a thick piece, begins at the least direct gap of 2.16 eV.", "Some polarisation reaches 1 per μm at 2.46 eV, and at 2.56 eV all of them do, a spread of 0.10 eV. The first polarisation lies at 25° from c and the last at 16° from a, 82° apart.", "Up to 9 eV, the mean ε₂, smoothed by 0.1 eV, has peaks of 5.1 at 3.6 eV, 7.5 at 5.2 eV and 7.9 at 6.6 eV.", "The mean index rises by 0.3803 from 656 to 486 nm, for an Abbe number of 5.1, which doesn't count, since the crystal absorbs at or near those wavelengths.", "Sunlight (AM1.5G) offers 15.3 mA/cm² above the band gap of 1.97 eV, of which a film 500 nm thick on a mirror, with no reflection at its front, absorbs 6.8 by direct transitions. With only the radiative loss of a perfect absorber with that gap, a film's efficiency would be 10.2%. That is as uncertain as the absorption near the edge.", "The shift exceeds the gap that it corrects, so the strength of the absorption near the edge is uncertain.", "The remaining notes are on the crystal's structure and ground state.", "The crystal lies 32 meV per atom above another structure of this formula, one from our own calculations in space group P-42_1m.", "In our tests on compounds of Rh, Ir, Pd, Pt or Au with oxygen or a halogen, so narrow a gap in r²SCAN was typically 45 to 65% narrower than HSE06's, which may itself be too wide."], "on_the_method": {"known_error": "In our test on pyrite, in which so large a shift was set by d levels, this method put the edge of absorption over 1 eV too high."}}, "run_times": {"this_property": ["Our DFT code, HSE06 single point with band energies (12 atoms, 108 k-points, bands at 4 k-points): 27 s on 16 vCPUs (Intel Xeon).", "Our DFT code, r²SCAN single point with independent-particle optics (12 atoms, 240 k-points, 120-point k-mesh for the optics, 106 bands, k·p interpolation between the k-points): 2.1 min on 4 vCPUs (Intel Xeon).", "Our DFT code, r²SCAN single point with independent-particle optics (12 atoms, 240 k-points, 1 k-point for the optics, 36 empty bands): 60 s on 4 vCPUs (Intel Xeon).", "Together these used 20 vCPU-minutes."]}}